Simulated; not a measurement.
{"formula": "TiP2O7", "space_group": "P2_1", "property": "spin–orbit splittings at the band edges", "method": {"name": "r²SCAN with spin–orbit coupling", "program": "dft", "known_error": "In our tests on 11 semiconductors with no atom heavier than tellurium, r²SCAN's split-off energies were typically 5% under the measured ones (in Carrier and Wei, arXiv:cond-mat/0403409), while its gaps are usually too narrow, and its spin splittings have had only one test against measurement (Sakano et al., arXiv:1205.3005)."}, "notes": ["The bands, and so the gap, were made self-consistent with spin–orbit coupling, with no atom moved.", "Coordinates of k are in the reciprocal axes of the conventional cell.", "The remaining notes are on the crystal's structure and ground state.", "In a wide-gap oxide of Ti, V, Nb, Ta, Mo or W, the gap in r²SCAN is typically 0 to 15% below the measured edge of absorption, by our tests."], "structure": {"cell": {"a": 4.854, "b": 8.003, "c": 7.004, "beta": 105.71}, "sites": [["Ti", "2a", 0.2134, 0, 0.2304], ["P", "2a", 0.2412, 0.7401, 0.6129], ["P", "2a", 0.3899, 0.3157, 0.0039], ["O", "2a", 0.0219, 0.1849, 0.3277], ["O", "2a", 0.1495, 0.442, 0.9517], ["O", "2a", 0.1611, 0.847, 0.4276], ["O", "2a", 0.2815, 0.1399, 0.02], ["O", "2a", 0.4205, 0.8648, 0.779], ["O", "2a", 0.4191, 0.8238, 0.1353], ["O", "2a", 0.4335, 0.5932, 0.5983]], "relaxed_in": "r²SCAN", "starting_structure": "a calculated one from the Materials Project"}, "values": {"r²SCAN_gap_without_the_coupling_eV": 3.33, "r²SCAN_gap_with_the_coupling_eV": 3.32, "valence_top_at": "near k = (0.04, 0, 0.33)", "conduction_bottom_at": "near k = (0.48, 0, −0.52)", "valence_spin_splitting_meV": 4, "conduction_spin_splitting_meV": 4, "conduction_spin_splitting_coefficient_α_eV_Å": 0.05}, "ground_state": {"method": "r²SCAN", "program": "dft", "energy_above_hull_meV_per_atom": 10, "magnetic_order": "none"}, "notes_on_the_results": {"notes": ["Without the coupling, neither edge is a threefold level that lies clear of the other bands, so no split-off energy is given.", "Spins at the valence edge: the band's two branches lie 4.2 meV apart. The edge lies 0.150 Å⁻¹ from the zone-boundary point k = (0, 0, 0.5), where time reversal makes them meet, and 7.6 meV higher than the band there. That is more than the splitting, so the edge has been moved by something else, and no linear coefficient describes it.", "Spins at the conduction edge: the band's two branches lie 4.0 meV apart. The edge lies 0.038 Å⁻¹ from the zone-boundary point k = (0.5, 0, −0.5), where time reversal makes them meet, and 1.2 meV lower than the band there. Near that point they part by 2αk, with a linear coefficient α of 0.05 eV Å roughly along [2 0 1] and next to nothing across it. The spins keep mostly to one axis, along [2 0 −3]. Their component along it makes up 91% of their squared length, with each direction of k weighted by its splitting squared. Rashba's pattern makes up 62% of the spins' squared length, with the same weights.", "The remaining notes are on the crystal's structure and ground state.", "The crystal lies 10 meV per atom above another structure of this formula, one built by analogy with a form of TiAs₂O₇, in space group P2_1/c."]}, "run_times": {"this_property": ["r²SCAN+SOC single point with band energies (20 atoms, 45 k-points, with a search for the band edges over many further k-points): 72 s on 16 vCPUs (AMD EPYC)."]}}